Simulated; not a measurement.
{"formula": "PbGa2UBr8", "space_group": "P2/m", "property": "orbital make-up of the electronic states", "method": {"name": "r²SCAN+U (U = 1 eV on uranium), with Löwdin's projections of the states", "program": "dft", "known_error": "We haven't tested it with a U on an f shell, and without a U another choice of orbitals often changes a share by 10 to 60% of itself, and typically moves a centre by 0.1 eV, or by 0.3 for an early metal's d and 0.7 for a metal's p."}, "notes": ["The DFT code projects the states on free atoms' orbitals, made orthogonal by Löwdin's method, and our own script averages over energy, so counts and shares are approximate.", "A shell's centre is the mean energy of the middle 80% of its filled states, over all its element's atoms, and its marks are the means around their 10% and 90% points. Its count includes its share of the bonds, so a formally empty shell has one too.", "Energies are from the valence-band top, and states are counted down to −12 eV, or −17 for Pb 6s, Pb 6p, Ga 4s, Ga 4p, U 6d and Br 4p. A shell may have gaps between its marks, so its centre is a mean and needn't be a level. Weight in a distant band can pull a mark far out, and the centre too.", "The U lowers the filled states of the shell that it acts on and raises the empty ones, so these figures depend on its size.", "In reality the 5f states of U are much changed by spin–orbit coupling and by correlation, which are left out, so their figures are only a rough guide.", "The shares of the highest filled and the lowest empty state are means over any states that are degenerate with them. Those within 0.3 eV can differ, since a flatter band nearby can outweigh that state.", "The rest of the states lies in shells that aren't named, such as most elements' outer s, or in no orbital, as between the atoms. Most metals' empty p shells aren't projected on, so their neighbours' counts and shares take in part of that weight.", "The d shell of U is wide enough to take in part of the neighbours' states, so its weight in the filled states can be too high.", "These states are calculated without spin–orbit coupling, which would split Br 4p and Pb 6p.", "The remaining notes are on the crystal's structure and ground state.", "The ground state's moments on uranium are the spins alone, without the orbital moments that spin–orbit coupling brings. The real moments on uranium, and their order, may be quite different, or they may vanish.", "In our tests on UO₂, CeO₂ and CeF₃, the gap in r²SCAN+U was about 1 to 3 eV too narrow (against the measured gaps in Chen and Kaltsoyannis, J. Phys. Chem. C 126, 11426, 2022; Lukens et al., Chemical Science, 2023; and Itoh et al., Journal of Luminescence, 2009).", "r²SCAN+U can choose the wrong magnetic order, or give one to a crystal that really has none."], "caution": "The crystal's structure or ground state is in some doubt; see the notes after the results.", "structure": {"cell": {"a": 6.925, "b": 8.87, "c": 7.229, "beta": 92.06}, "sites": [["Pb", "1a", 0, 0, 0], ["Ga", "2l", 0.5, 0.2333, 0.5], ["U", "1b", 0, 0.5, 0], ["Br", "2m", 0.2619, 0, 0.3427], ["Br", "2n", 0.2184, 0.5, 0.3211], ["Br", "4o", 0.2341, 0.2662, 0.8584]], "relaxed_in": "r²SCAN+U (U = 1 eV on uranium)", "starting_structure": "a calculated one from the Alexandria database"}, "values": {"filled_shells": {"Pb 6s": {"electrons_per_atom": 2.0, "centre_eV": -7.24, "lower_mark_eV": -8.1, "upper_mark_eV": -1.7}, "Pb 6p": {"electrons_per_atom": 1.3, "centre_eV": null, "lower_mark_eV": null, "upper_mark_eV": -1.9}, "Ga 4s": {"electrons_per_atom": 1.9, "centre_eV": -2.99, "lower_mark_eV": -4.8, "upper_mark_eV": -0.2}, "Ga 4p": {"electrons_per_atom": 0.9, "centre_eV": null, "lower_mark_eV": null, "upper_mark_eV": -1.3}, "U 6d": {"electrons_per_atom": 2.2, "centre_eV": null, "lower_mark_eV": null, "upper_mark_eV": -2.0}, "U 5f": {"electrons_per_atom": 2.8, "centre_eV": -1.17, "lower_mark_eV": -2.4, "upper_mark_eV": -0.6}, "Br 4p": {"electrons_per_atom": 5.3, "centre_eV": -2.37, "lower_mark_eV": -3.8, "upper_mark_eV": -1.2}}, "shares_within_0.3_eV_of_the_valence_band_top_percent": {"Br 4p": 54, "Ga 4s": 35, "U 5f": 4, "Ga 4p": 3, "U 6d": 1, "Pb 6p": 1, "the rest": 2}, "shares_within_0.3_eV_of_the_conduction_band_bottom_percent": {"U 5f": 83, "Br 4p": 14, "Ga 4p": 1, "Ga 4s": 1, "the rest": 2}, "shares_of_the_highest_filled_state_percent": {"Br 4p": 57, "Ga 4s": 36, "U 5f": 3, "Ga 4p": 3, "the rest": 2}, "shares_of_the_lowest_empty_state_percent": {"U 5f": 82, "Br 4p": 14, "Ga 4p": 1, "the rest": 2}, "other_spins_edge_below_the_valence_band_top_eV": 0.01, "other_spins_edge_above_the_conduction_band_bottom_eV": 0.98, "top_and_bottom_have_opposite_spins": true}, "ground_state": {"method": "r²SCAN+U", "program": "dft", "energy_above_hull_meV_per_atom": 114, "magnetic_order": "ferromagnetic", "kind_of_order_is_decided_in_this_method": false}, "notes_on_the_results": {"notes": ["Part of Pb 6p lies far down, among the s bands, which pull its lower mark down to −13.7 eV, and can pull its centre too, which comes out at −4.16 eV, so neither is given as a value.", "Part of Ga 4p lies far down, among the s bands, which pull its lower mark down to −14.4 eV, and can pull its centre too, which comes out at −4.32 eV, so neither is given as a value.", "Part of U 6d lies far down, among the s bands, which pull its lower mark down to −14.7 eV, and can pull its centre too, which comes out at −4.64 eV, so neither is given as a value.", "The remaining notes are on the crystal's structure and ground state.", "The magnetic order is undecided, since the lowest states are too close to rank with confidence.", "The gap depends on the order: in r²SCAN+U and on the same k-points, another state, with opposed spins and no net moment, has a gap that is 0.05 eV wider.", "An order of the f orbitals shifts atoms by up to 0.02 Å, which is averaged out in the structure that is given.", "The electrons with a U may settle in several states, and this is the lowest that a search found in this cell."]}, "run_times": {"this_property": ["r²SCAN+U single point with density of states (12 atoms, 48 k-points, 448-point k-mesh for the density of states, spin-polarised): 3.2 min on 16 vCPUs (Intel Xeon)."]}}